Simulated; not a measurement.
{"formula": "Zn2WMoN4", "space_group": "P-6m2", "property": "relaxed structure and formation energy", "method": {"name": "r²SCAN", "program": "dft", "known_error": "On compounds other than oxides and halides in our tests, it missed measured formation enthalpies by 0.06 eV per atom and volumes by 1.6% on average. Its competing phases and elements may have used any of our builds. Put on one zero, their energies agreed within 0.13 meV per atom in nine of ten, but about one magnetic run in fifty ended in another state."}, "notes": ["A learned potential took the relaxation's first steps, and DFT finished it. No distortion of lower symmetry was looked for, except any that an order of spins or orbitals brings, so the crystal may be unstable against one.", "The values with spin–orbit coupling rest on a further run, with no atom moved. All the others leave it out.", "The hull is built from a list of measured and predicted phases of these elements, in the same method. Most of those were relaxed by a learned potential and then loosely by DFT, which in a few left the potential's cell as it was.", "In our tests the cohesive energies of 22 transition metals missed by 0.4 eV per atom on average, and a compound carries its elements' errors in proportion.", "A label such as N1 counts that element's sites, in the structure's order.", "The formation energy is relative to hcp Zn, bcc W, bcc Mo and N₂ molecules.", "Our list of phases has no other structure of this formula, so none was compared."], "caution": "Some of these results are doubtful; see the notes after them.", "values": {"formation_energy_eV_per_atom": -0.415, "energy_above_hull_meV_per_atom": 51, "cohesive_energy_eV_per_atom": 4.88, "band_gap_eV": 0.45, "gap_is_direct": false, "least_direct_gap_eV": 1.72, "density_g_per_cm3": 9.88, "volume_Å3_per_atom": 9.8, "magnetic_order": "none", "formation_energy_with_spin_orbit_eV_per_atom": -0.405, "band_gap_with_spin_orbit_eV": 0.43, "least_direct_gap_with_spin_orbit_eV": 1.7, "dimensions_of_bonding": 3, "is_polar": false, "nearest_neighbours_Å": {"Mo–N": 2.12, "W–N": 2.12, "Zn–N": 2.17}, "neighbours": {"Zn": "6 N (3 at 2.17 and 3 at 2.18 Å) [ZnN₆ octahedron, angles 83 to 96°]", "W": "6 N at 2.12 Å and 6 W at 2.90 Å [WN₆ trigonal prism]", "Mo": "6 N at 2.12 Å and 6 Mo at 2.90 Å [MoN₆ trigonal prism]", "N1": "3 Mo at 2.12 Å and 3 Zn at 2.17 Å", "N2": "3 W at 2.12 Å and 3 Zn at 2.18 Å"}, "shortest_distances_of_other_pairs_Å": {"Zn–Zn": 2.9, "Zn–Mo": 3.15, "Zn–W": 3.17}, "lowest_mixture_of_other_formulas": [{"formula": "Zn3WN4", "space_group": "Pmn2_1", "share_of_atoms": 0.52, "formation_energy_eV_per_atom": -0.42, "structure_is_from": "the Materials Project"}, {"formula": "Mo5N6", "space_group": "P6_3/mcm", "share_of_atoms": 0.275, "formation_energy_eV_per_atom": -0.595, "structure_is_by_analogy": true}, {"formula": "W2N3", "space_group": "Cm", "share_of_atoms": 0.15, "formation_energy_eV_per_atom": -0.562, "structure_is_from": "the Materials Project"}, {"formula": "Zn", "share_of_atoms": 0.055}], "energy_above_that_mixture_meV_per_atom": 51}, "structure": {"cell": {"a": 2.904, "c": 10.731}, "sites": [["Zn", "2g", 0, 0, 0.2511], ["W", "1c", "1/3", "2/3", 0], ["Mo", "1f", "2/3", "1/3", 0.5], ["N", "2h", "1/3", "2/3", 0.3797], ["N", "2i", "2/3", "1/3", 0.1209]], "relaxed_in": "r²SCAN", "before_relaxation": {"source": "a calculated one from the Open Quantum Materials Database", "space_group": "P-6m2", "cell": {"a": 2.916, "c": 10.819}, "sites": [["Zn", "2g", 0, 0, 0.2509], ["W", "1c", "1/3", "2/3", 0], ["Mo", "1f", "2/3", "1/3", 0.5], ["N", "2h", "1/3", "2/3", 0.3799], ["N", "2i", "2/3", "1/3", 0.1205]]}}, "notes_on_the_results": {"notes": ["With a gap as narrow as this crystal's, r²SCAN can put the wrong valley lowest, as it does in Ge.", "Through its 6 N, Zn shares edges with 6 Zn, 3 W and 3 Mo, and corners with 3 W and 3 Mo. Through its 6 N, W shares edges with 6 Zn and 6 W, and corners with 6 Zn. Through its 6 N, Mo shares edges with 6 Zn and 6 Mo, and corners with 6 Zn.", "No moments survive from a start with parallel spins.", "The band gap is indirect, from Γ to a point near k = (0.15, 0.15, 0). The least direct gap lies at a point near k = (0.09, 0.08, 0). Here k is in the reciprocal axes of the conventional cell.", "In r²SCAN, a gap as narrow as this crystal's is often half the real one, or less."]}, "run_times": {"relaxation_and_ground_state": ["The learned potential PET-MAD, first guess at the structure, which DFT may not use (8 atoms): 11 s on 4 vCPUs (Intel Xeon).", "r²SCAN single point, 4 runs (8 atoms): from 5 s (243 k-points) to 12 s (784 k-points) on 4 vCPUs (AMD EPYC), summing to 34 s.", "r²SCAN relaxation (8 atoms, 300 k-points, 7 steps): 15 s on 4 vCPUs (AMD EPYC).", "r²SCAN single point with band energies, 3 runs (8 atoms, 363 k-points): from 9 s (bands at 22 k-points) to 14 s (bands at 126 k-points) on 4 vCPUs (AMD EPYC), summing to 33 s.", "r²SCAN+SOC single point with band energies (8 atoms, 243 k-points, bands at 12 k-points): 12 s on 4 vCPUs (AMD EPYC).", "Together these used 7.0 vCPU-minutes."]}}